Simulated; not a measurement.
{"formula": "Cu2CoTi3S8", "space_group": "R-3m", "property": "band gap", "method": {"name": "HSE06, without phonons or spin–orbit coupling", "program": "dft", "known_error": "In our tests HSE06 left no gap in two magnets that are measured to have one of about 1 eV or more."}, "notes": ["The calculation keeps the crystal's symmetry, so it could miss a gap that needs orbitals or charges to order, or atoms to pair.", "The remaining notes are on the crystal's structure and ground state.", "Without a U, r²SCAN can turn an insulating sulfide or selenide with moments into a metal, as r²SCAN did GaV₄S₈ in our tests, though most such metals had no gap in HSE06 either.", "r²SCAN can give a metal moments that are too large, or that the real one lacks, and can choose the wrong order."], "caution": "Some of these results are doubtful; see the notes after them.", "structure": {"cell": {"a": 6.967, "c": 17.226}, "sites": [["Cu", "6c", 0, 0, 0.3764], ["Co", "3a", 0, 0, 0], ["Ti", "9d", 0.5, 0, 0.5], ["S", "6c", 0, 0, 0.2461], ["S", "18h", 0.1557, 0.8443, 0.0823]], "relaxed_in": "r²SCAN", "starting_structure": "a calculated one from the Materials Project"}, "values": {"band_gap_eV": 0.0, "sizes_of_the_largest_moments_within_atomic_spheres_μB": {"Co": 0.87, "Ti": 0.14}}, "ground_state": {"method": "r²SCAN", "program": "dft", "energy_above_hull_meV_per_atom": 25, "band_gap_eV": 0.0, "magnetic_order": "ferromagnetic"}, "notes_on_the_results": {"notes": ["It isn't counted as a half-metal in HSE06: the minority spin has a gap of 0.27 eV, but the Fermi level lies at or beyond its upper edge.", "HSE06's state is the lower of two that were found with the d or f orbitals filled differently, by 2 meV per atom."]}, "run_times": {"this_property": ["HSE06 single point with band energies, 2 runs (14 atoms, 4×4×4 k-mesh, bands at 4 k-points, spin-polarised): 91 s to 2.1 min each on 16 vCPUs (AMD EPYC).", "PBEsol+U single point, 3 runs (14 atoms, 16 k-points, spin-polarised): 12 s to 1.7 min each on 4 vCPUs (AMD EPYC), summing to 3.3 min.", "PBEsol+U search for the lowest filling of the orbitals (14 atoms, 16 k-points, spin-polarised, light settings): 3.5 min on 4 vCPUs (AMD EPYC).", "PBEsol+U single point, 3 runs (14 atoms, 16 k-points, spin-polarised): 10 to 39 s each on 4 vCPUs (AMD EPYC), summing to 85 s.", "Together these used 91 vCPU-minutes."]}}